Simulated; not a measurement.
{"formula": "Ir2Te2BrCl", "space_group": "Pmm2", "property": "electric field gradients and quadrupole couplings", "method": {"name": "r²SCAN+rVV10", "program": "dft", "known_error": "These runs use's own PAW data, which differ from the ground state's."}, "notes": ["The gradients are for atoms at rest. Vzz is the tensor's principal value of largest size. A coupling is the size of eQVzz/h, for the isotope's tabulated quadrupole moment Q (Stone, IAEA, INDC(NDS)-0833, 2021). A site's number counts its element's sites in the structure's order.", "Spin–orbit coupling is left out, which can move the gradients at and beside Ir and Te. In our tests it moved some heavy elements' by next to nothing, and Bi's in Bi₂Se₃ by over half."], "caution": "The crystal's structure or ground state is in some doubt; see the notes after the results.", "values": {"sites": {"Ir1": {"Vzz_1e21_V_per_m2": -13.1, "asymmetry": 0.48, "Vzz_axis": "along a", "isotope": "191Ir", "quadrupole_coupling_size_MHz": 258, "highest_NQR_line_MHz": 134}, "Ir2": {"Vzz_1e21_V_per_m2": -14.1, "asymmetry": 0.74, "Vzz_axis": "along a", "isotope": "191Ir", "quadrupole_coupling_size_MHz": 277, "highest_NQR_line_MHz": 151}, "Te1": {"Vzz_1e21_V_per_m2": -14.9, "asymmetry": 0.5}, "Te2": {"Vzz_1e21_V_per_m2": -16.2, "asymmetry": 0.45}, "Br": {"Vzz_1e21_V_per_m2": -33.3, "asymmetry": 0.22, "isotope": "79Br", "quadrupole_coupling_size_MHz": 248, "highest_NQR_line_MHz": 125}, "Cl": {"Vzz_1e21_V_per_m2": -15.1, "asymmetry": 0.53, "isotope": "35Cl", "quadrupole_coupling_size_MHz": 29.9, "highest_NQR_line_MHz": 15.6}}}, "structure": {"cell": {"a": 3.806, "b": 5.224, "c": 7.376}, "sites": [["Ir", "1a", 0, 0, 0], ["Ir", "1d", 0.5, 0.5, 0.3098], ["Te", "1b", 0, 0.5, 0.0734], ["Te", "1c", 0.5, 0, 0.2351], ["Br", "1b", 0, 0.5, 0.5468], ["Cl", "1c", 0.5, 0, 0.7808]], "relaxed_in": "r²SCAN+rVV10", "starting_structure": "a calculated one, made by putting other elements into a structure from the Materials Project or the Crystallography Open Database and relaxing it with the learned potential PET-OMat"}, "ground_state": {"method": "r²SCAN+rVV10", "program": "dft", "energy_above_hull_meV_per_atom": 77, "magnetic_order": "none"}, "notes_on_the_results": {"notes": ["By Löwdin's projections in the DFT code, Ir1's d orbitals hold 8.03 electrons, and dxy + dx²−y² − (dxz + dyz)/2 − dz² is −0.01, with z along the axis of Vzz; Ir2's d orbitals hold 8.06 electrons, and dxy + dx²−y² − (dxz + dyz)/2 − dz² is −0.04, with z along the axis of Vzz. These counts move charge from anions to cations, so they compare only between sites with like neighbours, and to about 0.03 electron. A positive imbalance makes Vzz more positive, but uneven p orbitals, which aren't counted, often outweigh it.", "The gradient at Ir1 and Ir2 is less sure than the known error says.", "At Te1, Te2, Br and Cl, a coarser mesh of k-points may change the gradient by up to a quarter, or by 0.04 × 10²¹ V/m² where it is small.", "The remaining notes are on the crystal's structure and ground state.", "The crystal's relaxation moved far from the starting structure.", "The ground state's bands, in r²SCAN+rVV10, touch or overlap only slightly, and that functional can close a real gap."]}, "run_times": {"this_property": ["r²SCAN+rVV10 single point with electric field gradients (6 atoms, 2,640 k-points): 2.5 min on 4 vCPUs (Intel Xeon).", "r²SCAN+rVV10 single point with electric field gradients on a coarser k-mesh as a check (6 atoms, 1,296 k-points): 37 s on 4 vCPUs (Intel Xeon).", "r²SCAN+rVV10 single point (6 atoms, 600 k-points): 56 s on 4 vCPUs (Intel Xeon).", "Together these used 16 vCPU-minutes."]}}